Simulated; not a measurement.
{"formula": "V(PO4)F", "space_group": "P-1", "property": "dielectric response", "method": {"name": "r²SCAN+U (U = 1 eV on V) finite displacements for the vibrations and the Born charges, by forces and Berry phases, and HSE06 perturbation theory for the electronic permittivity, at 0 K, in its magnetic order", "program": "dft", "known_error": "In our tests of this method on magnetic insulators in which HSE06 gave a value, most of them with a U, the electronic permittivity was typically 5% from the measured one (12 crystals, whose mean errors reached 10%), and the static one typically 7% (15, many measured at room temperature, whose mean errors reached 21%)."}, "notes": ["Perturbation theory here doesn't take r²SCAN with spin, so the electronic permittivity is HSE06's, on the same structure.", "The indices and the reflectance, at normal incidence, hold well below the gap and above the vibrations, and the polarisability is by Clausius and Mossotti's relation. A single permittivity is a mean over directions, and the single index and the reflectance follow from the mean electronic permittivity. The principal indices are listed lowest first, and the birefringence is their spread.", "Tensors have x along a and y in the plane of a and b, and a Born tensor is that of the atom at its site's listed position, with a row for each direction of the field. An element's sites are numbered in the structure's order.", "The listed frequencies are harmonic, at Γ and transverse, with each degenerate set given once. Stability away from Γ wasn't calculated.", "The remaining notes are on the crystal's structure and ground state.", "r²SCAN+U can choose the wrong magnetic order, or give one to a crystal that really has none.", "A U can give moments to a compound with one d electron that really has none, as it does the metal SrVO₃, and VO₂, whose ions really pair."], "caution": "Some of these results are doubtful; see the notes after them.", "values": {"static_permittivity": 14.4, "electronic_permittivity": 3.69, "ionic_permittivity": 10.7, "refractive_index": 1.92, "principal_refractive_indices": [1.796, 1.924, 2.037], "birefringence": 0.241, "reflectance_below_the_gap": 0.1, "electronic_polarisability_Å3_per_formula_unit": 9.4, "static_permittivity_tensor": [[15.9, 0.5, -3.9], [0.5, 12.5, -0.5], [-3.9, -0.5, 14.8]], "electronic_permittivity_tensor": [[3.87, -0.01, -0.41], [-0.01, 3.69, -0.12], [-0.41, -0.12, 3.52]], "born_charges_e": [{"site": "V1", "mean": 5.6, "tensor": [[4.53, -0.29, -0.38], [-0.37, 7.03, 0.44], [-1.57, 0.04, 5.24]]}, {"site": "V2", "mean": 5.55, "tensor": [[6.91, 1.48, -0.94], [0.24, 3.92, -0.09], [0.18, -1.1, 5.8]]}, {"site": "P", "mean": 5.25, "tensor": [[5.63, -0.57, -0.9], [0.19, 5.12, -1.14], [-0.81, 0.54, 4.98]]}, {"site": "O1", "mean": -2.36, "tensor": [[-1.4, -0.54, 0.44], [-0.78, -3.81, 1.77], [0.44, 1.12, -1.88]]}, {"site": "O2", "mean": -2.14, "tensor": [[-3.1, 0.71, -1.08], [0.46, -1.34, 0.36], [-1.06, 0.31, -1.99]]}, {"site": "O3", "mean": -2.38, "tensor": [[-2.1, 1.2, 0.9], [1.14, -3.01, -1.06], [1.15, -1.43, -2.02]]}, {"site": "O4", "mean": -2.57, "tensor": [[-3.97, -1.13, 1.89], [-0.73, -1.5, 0.67], [1.6, 0.79, -2.23]]}, {"site": "F", "mean": -1.37, "tensor": [[-0.79, -0.28, -0.59], [-0.21, -0.93, -0.77], [-0.63, -0.8, -2.39]]}], "infrared_active_frequencies_cm-1": [148, 170, 203, 238, 252, 287, 295, 309, 327, 382, 413, 444, 471, 480, 571, 621, 657, 894, 946, 1028, 1070], "permittivity_that_each_adds": [0.04, 0.15, 0.34, 0.55, 0.3, 1.64, 1.65, 0.87, 2.02, 0.27, 0.24, 0.45, 0.14, 0.43, 0.14, 0.05, 0.09, 0.51, 0.44, 0.25, 0.15], "other_optical_frequencies_cm-1": [114, 137, 142, 229, 271, 304, 326, 376, 412, 455, 511, 562, 590, 624, 960, 972, 1066, 1155], "highest_polar_longitudinal_frequency_cm-1": 1241}, "structure": {"cell": {"a": 5.107, "b": 5.133, "c": 7.234, "alpha": 108.01, "beta": 109.4, "gamma": 94.69}, "sites": [["V", "1a", 0, 0, 0], ["V", "1h", 0.5, 0.5, 0.5], ["P", "2i", 0.1221, 0.4253, 0.7613], ["O", "2i", 0.1614, 0.2696, 0.9123], ["O", "2i", 0.1745, 0.6616, 0.4092], ["O", "2i", 0.1874, 0.7447, 0.8867], ["O", "2i", 0.3436, 0.3708, 0.6592], ["F", "2i", 0.32, 0.1509, 0.2658]], "relaxed_in": "r²SCAN+U (U = 1 eV on V)", "starting_structure": "a calculated one from the Alexandria database"}, "ground_state": {"method": "r²SCAN+U", "program": "dft", "energy_above_hull_meV_per_atom": 6, "magnetic_order": "ferromagnetic"}, "notes_on_the_results": {"notes": ["Of the 10.7 that the ions add to the mean permittivity, 2.02 comes from the vibration at 327 cm⁻¹ (kinetic energy 69% O and 27% V), 1.65 from that at 295 cm⁻¹ (51% V and 41% O) and 1.64 from that at 287 cm⁻¹ (50% O and 46% V). The lowest vibration that adds 0.1 or more is at 170 cm⁻¹ (71% O and 25% V), and adds 0.15. The polar vibrations' mean frequency, weighted by what each adds and taken over inverse squares, is 319 cm⁻¹.", "The lowest optical vibration's kinetic energy is 76% O and 15% P, and the highest one's 64% O and 35% P.", "Where the gap without exact exchange is narrow or closed, as it is here, HSE06's electronic permittivity can be far off.", "The structure's symmetry forbids piezoelectricity.", "For comparison, the crystal was relaxed again and calculated wholly in PBEsol, with a U of 2.4 eV on V. Its volume there is 0.8% larger. Its gap on the k-mesh is then 1.18 eV. That gives a mean electronic permittivity of 4.59 and a static one of 15.9, with the lowest vibration at 102 cm⁻¹. That relaxation, and any run in PBEsol with phonons or Berry phases, count in this record's times, but not in its values.", "The remaining notes are on the crystal's structure and ground state.", "The crystal lies 6 meV per atom above another structure of this formula, one from the Materials Project in space group C2/c."]}, "run_times": {"this_property": ["r²SCAN+U finite-difference Γ-point phonons with their ground state (14 atoms, 180 k-points, spin-polarised): 32 min on 16 vCPUs (Intel Xeon).", "r²SCAN+U single point with Berry-phase polarisation, 43 runs (14 atoms, 320 k-points, spin-polarised): 23 to 78 s each on 16 vCPUs, summing to 39 min.", "HSE06 single point (14 atoms, 60 k-points, spin-polarised): 4.1 min on 16 vCPUs (Intel Xeon).", "HSE06 DFPT permittivity and Born charges with their ground state (14 atoms, 60 k-points, further k-points of its own for the field's response, spin-polarised): 8.0 min on 32 vCPUs (Intel Xeon).", "PBEsol+U single point, 4 runs (14 atoms, spin-polarised): from 13 s (45 k-points, light settings) to 27 s (72 k-points) on 4 vCPUs (Intel Xeon), summing to 78 s.", "PBEsol+U single point (14 atoms, 280 k-points, spin-polarised): 22 s on 16 vCPUs (Intel Xeon).", "PBEsol+U search for the lowest filling of the orbitals, 2 runs (14 atoms, 18 k-points, spin-polarised, light settings): 12 to 91 s each on 4 vCPUs (Intel Xeon).", "PBEsol+U relaxation (14 atoms, 72 k-points, spin-polarised, 8 steps): 19 s on 16 vCPUs (Intel Xeon).", "PBEsol+U single point with band energies, 2 runs (14 atoms, 280 k-points, spin-polarised): 9 s (bands at 8 k-points) and 29 s (bands at 215 k-points) on 16 vCPUs.", "PBEsol+U DFPT Γ-point phonons, permittivity and Born charges with their ground state (14 atoms, 180 k-points, further k-points of its own for the field's response, spin-polarised): 5.4 min on 16 vCPUs (Intel Xeon).", "Together these used 26 vCPU-hours."]}}